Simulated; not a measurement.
{"fragment": "star-C4", "formula": "C4", "abbreviations": {"star-C4": "three bare carbon atoms around a fourth, C4"}, "face": "Al₃Ta(110)", "about": "Part of a survey of atoms and small clusters of C, B, Si and P, some with N or O, which a precursor or co-reactant might leave in the thermal atomic layer deposition of Al3Ta on itself. The slab was cut from the crystal at rev-vdW-DF2's lattice (a = 3.846, c = 8.550 Å), and is 8.1 Å thick, with its lowest 57% of atoms held and Al outermost. In rev-vdW-DF2 it had the lowest surface energy of 23 endings of 9 low-index faces that aren't polar, each in its smallest cell, at chemical potentials midway between those of the film's equilibria with its two neighbouring solids. In rev-vdW-DF2's tests of this slab with Cl, CO and an adatom, a finer k-mesh than the energies' moved an energy of adsorption by up to 0.01 eV (0.7%), a wider cell (where the site was the same) by 0.01 eV (0.6%), and more held layers by 0.04 eV (2.3%), where the percentages are of those energies' mean size.", "method": "Plane-wave PAW DFT. rev-vdW-DF2 made the structures and vibrations, from starts that learned potentials proposed, and r²SCAN+rVV10, optB88-vdW and RPBE are single points on those structures. optB88-vdW is close kin to rev-vdW-DF2, so their agreement shows little, and RPBE has no dispersion, so it binds large fragments too weakly. A star marks what is adsorbed. Each fragment is alone in its cell on a clean face, where a film that grows is crowded and rough. Energies are electronic, with no zero-point energy unless they say so. The slab is Al66Ta18, with its lowest 48 atoms held, in a cell of 1.40 nm² by 22.5 Å, with a dipole correction. Its k-mesh is 2×2 shifted for structures and 3×3 for energies, which are extrapolated from a Gaussian smearing of 0.2 eV. Each energy had a search for lower electronic states. rev-vdW-DF2's also tested for a magnet, and the other methods have spin only where it found one. Free molecules and solids were relaxed in rev-vdW-DF2 too, in cells and meshes of their own, and each method has one cutoff for them and the slab. Atoms count as bonded within 1.22 times the sum of their covalent radii plus 0.1 Å, and hollows of different stacking aren't told apart. Wavenumbers are with the slab held still, so by the reduced mass the stretch of a bond to one of its atoms is too low, by up to about half where that atom is much the lighter.", "search": "The learned potential PET-MAD relaxed 112 starts, which were made by docking it at random sites. It then tried 64 changes to the lowest. Another learned potential relaxed 144 more starts. DFT relaxed 2 of the proposed structures.", "known_errors": ["Against 9 binding energies of H, O and small molecules on Ru, Rh and Ir, derived from measurements, the mean absolute error was 0.33 eV (29% of the mean size) in rev-vdW-DF2, 0.49 (43%) in r²SCAN+rVV10, 0.33 (29%) in optB88-vdW and 0.29 (25%) in RPBE. In rev-vdW-DF2, all of them were too strong. RPBE's error is mostly that of NH₃ and two alkanes, which it binds too weakly or not at all. In rev-vdW-DF2, 7 differences between them of over 0.2 eV (0.61 on average) were 25% off, and 100% had the right sign. So rev-vdW-DF2 missed our pass mark (0.2 eV and 25%, with differences under 50% off and 85% right in sign). Trends between faces are barely tested. No measured case had a halogen, a precursor or a large ligand, or was on Mo or a compound.", "No measured case had B, Si, P, a bare cluster or a C–C scission, and the error in an energy of formation grows with each atom.", "A random 75 early fragments were searched again, about three times as hard and from another seed. In rev-vdW-DF2 that found a state over 0.1 eV lower (3% of a mean formation energy) in 6 of them, by at most 0.8 eV. The larger ones among them had had about 50 to 65 starts on PET-MAD, where later ones have 112."], "first_starts_that_became_something_else_on_PET-MAD": {"CCCC*": 48, "cyclo[C(C)CC]*": 9, "[C]1[C]2[C][C]12*": 1}, "formation_energy_eV": {"reaction": "4 CH4(g) → star-C4* + 8 H2(g)", "rev-vdW-DF2": 7.4, "r²SCAN+rVV10": 8.27, "optB88-vdW": 7.3, "RPBE": 8.69, "range": "1.39 eV, 18% of their mean size (0.97 eV without RPBE)", "signs": "agree"}, "formation_energy_per_atom_eV": {"rev-vdW-DF2": 1.85, "r²SCAN+rVV10": 2.07, "optB88-vdW": 1.82, "RPBE": 2.17}, "in_rev-vdW-DF2": {"bonded": "C to 2 Al and 1 Ta (×2); C to 1 Ta; C to 3 Al and 1 Ta", "bonds_to_the_slab_Å": {"C1–Al(s)": [1.89, 1.99], "C1–Ta(s)": [2.5], "C2–Ta(s)": [2.24], "C3–Al(s)": [1.89, 1.99], "C3–Ta(s)": [2.5], "C4–Al(s)": [1.92, 2.24, 2.25], "C4–Ta(s)": [2.4]}, "own_bonds_Å": {"C1–C2": 1.43, "C2–C3": 1.43, "C2–C4": 1.46}, "bader_charge_e": "not given, as its basins were doubtful", "work_function_eV": {"clean": 4.01, "with_it": 4.31}, "d_band_centre_of_the_bonded_atoms_when_clean_eV": 0.47, "largest_move_of_a_slab_atom_Å": 0.29, "wavenumbers_cm-1": "285 299 343 395 450 479 631 668 684 1057 1181 1323", "poses_and_their_eV_above_it_on_the_structures_mesh": [["C to 2 Al and 1 Ta (×2); C to 1 Ta; C to 3 Al and 1 Ta", 0.0], ["C to 2 Al and 1 Ta (×3); C to 1 Ta", 0.54]], "structure_Å": "C1 0.00 0.00 0.94; C2 -0.56 1.31 1.01; C3 0.00 2.63 0.94; C4 -1.90 1.31 0.42; Ta(s) -0.11 1.31 -1.18; Al(s) 1.46 -0.92 0.18; Al(s) -1.62 -0.90 0.21; Al(s) -1.62 3.53 0.21; Al(s) 1.46 3.54 0.17; Al(s) -2.96 1.32 -1.18"}, "run_times": ["a search for a fragment's poses with the learned potential PET-MAD (88 atoms): 1,118 s on 16 vCPUs (Intel Xeon).", "relaxations with a learned potential, and not DFT (88 atoms): 8 s on one shared H100.", "rev-vdW-DF2 relaxation of a slab, 3 runs (84 to 88 atoms): 35 to 87 s each on 16 vCPUs (AMD EPYC).", "rev-vdW-DF2 single point on a slab, with a search for lower electronic states, 3 runs (84 to 88 atoms): 15 to 222 s each on 16 vCPUs (AMD EPYC).", "r²SCAN+rVV10 single point on a slab, with a search for lower electronic states, 2 runs (84 to 88 atoms): 89 to 161 s each on 16 vCPUs (AMD EPYC, Intel Xeon).", "optB88-vdW single point on a slab, with a search for lower electronic states, 2 runs (84 to 88 atoms): 43 to 57 s each on 16 vCPUs (AMD EPYC, Intel Xeon).", "RPBE single point on a slab, with a search for lower electronic states, 2 runs (84 to 88 atoms): 25 to 52 s each on 16 vCPUs (AMD EPYC).", "rev-vdW-DF2 force constants of an adsorbate by finite differences in the DFT code (88 atoms): 267 s on 16 vCPUs (AMD EPYC)."]}